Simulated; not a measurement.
{"material": "amorphous Sb₁₇Te₈₃", "nominal_atomic_percent": {"Sb": 17.0, "Te": 83.0}, "how_its_cells_were_made": "A learned potential (a NEP) cooled 6 melts of about 100 atoms (starting temperature 1200 K) at 0.7 to 6.3 K/ps, under 0.3 GPa, and another, PET-MAD, annealed them. VASP, in r²SCAN+rVV10 without spin, then relaxed each glass's atoms and volume at 0 K. The melts were cooled under a load, which was chosen to bring six trial glasses near their measured densities. So fast a quench leaves more disorder than a real glass has, and the composition may really crystallise or unmix.", "remarks": ["Some of these results are doubtful; see the notes after them."], "cell": "Number 3 of 5. One cell's values scatter about the glass's.", "atoms_in_the_cell": {"Sb": 16, "Te": 81}, "structure": {"method": "A learned potential's quench, last relaxed in r²SCAN+rVV10 by our DFT code.", "cubic_cell_side_angstrom": 15.204, "positions_angstrom": {"Sb": [[7.11, 6.56, 5.9], [11.71, 6.03, 3.27], [5.24, 5.38, 0.32], [8.96, 3.27, 0.58], [13.33, 0.54, 11.85], [12.51, 1.67, 2.35], [9.68, 4.3, 8.2], [9.31, 11.02, 9.57], [3.34, 9.78, 1.38], [6.08, 13.68, 5.4], [6.3, 14.2, 0.96], [4.53, 14.85, 8.66], [12.2, 10.68, 6.45], [13.43, 10.96, 10.57], [10.51, 11.05, 13.49], [5.85, 11.19, 12.69]], "Te": [[8.64, 9.38, 12.03], [14.05, 4.1, 3.01], [10.89, 9.27, 1.22], [3.64, 12.12, 6.15], [6.48, 4.49, 7.7], [4.98, 6.38, 3.21], [12.33, 15.02, 4.63], [0.28, 8.92, 10.26], [10.34, 3.65, 3.98], [13.86, 8.25, 5.86], [0.89, 13.37, 3.22], [5.54, 8.94, 14.86], [3.42, 12.74, 13.18], [12.43, 5.24, 8.86], [14.71, 12.0, 7.49], [9.11, 0.26, 1.62], [6.48, 4.78, 12.91], [13.09, 13.33, 15.12], [7.64, 4.83, 3.64], [12.23, 6.13, 0.48], [1.79, 15.05, 5.33], [11.26, 1.25, 9.27], [8.02, 0.77, 4.19], [5.31, 1.27, 14.34], [5.44, 9.62, 9.21], [6.87, 12.12, 3.16], [4.01, 7.77, 12.71], [5.15, 9.83, 6.36], [11.26, 0.39, 13.88], [8.05, 6.18, 15.1], [11.67, 9.32, 8.95], [2.63, 4.68, 4.27], [3.68, 12.63, 0.73], [2.11, 4.06, 0.22], [0.08, 3.92, 5.51], [12.18, 4.47, 11.55], [2.28, 13.55, 9.86], [6.4, 12.31, 9.9], [7.64, 13.0, 13.98], [8.09, 8.44, 8.18], [5.62, 9.54, 3.19], [7.62, 1.08, 8.49], [0.06, 11.33, 0.35], [1.57, 10.72, 4.1], [12.96, 12.44, 3.52], [14.5, 9.8, 2.57], [0.04, 7.28, 14.71], [5.86, 2.78, 1.39], [3.14, 1.92, 7.56], [9.96, 6.64, 6.53], [5.42, 2.33, 5.84], [4.36, 0.19, 3.93], [0.34, 4.35, 11.53], [8.42, 5.65, 10.28], [9.02, 7.29, 2.53], [0.63, 0.54, 9.54], [10.76, 12.9, 11.2], [10.29, 11.41, 2.95], [1.72, 9.19, 13.59], [10.51, 6.8, 11.81], [7.81, 14.87, 10.96], [11.81, 3.39, 14.87], [0.63, 9.36, 7.55], [1.3, 5.75, 7.99], [5.36, 1.16, 10.93], [14.31, 15.03, 7.08], [9.17, 9.88, 5.68], [3.22, 6.09, 10.03], [14.73, 13.45, 12.84], [8.45, 2.75, 13.06], [1.35, 6.44, 1.85], [12.76, 9.44, 12.9], [1.89, 2.19, 2.25], [3.07, 3.61, 11.56], [14.82, 2.44, 13.43], [9.46, 12.5, 6.73], [13.29, 2.56, 7.89], [15.01, 0.52, 1.28], [9.87, 0.5, 6.88], [2.93, 6.84, 6.02], [2.45, 1.44, 13.72]]}}, "density": {"method": "The volume that VASP's r²SCAN+rVV10 gave after the learned potential's quench.", "known_error": "It was about 4% under the measured density in 32 chalcogenide glasses and films.", "g_per_cm3": 5.8}, "thermal_conductivity": {"method": "Calculated by the harmonic theory of Allen and Feldman, in r²SCAN+rVV10 without spin, by our plane-wave PAW DFT code. That relaxed the cell's atoms again at its volume, to 0.003 eV/Å, and found its force constants by perturbation theory, at 300 eV and Γ. They were interpolated to 4×4×4 wavevectors, with the long-ranged forces of the Born charges. A mode's diffusivity sums its couplings to the others by the heat flux, and we gave that sum's delta function a Gaussian's standard deviation of 0.27 meV, which is four spacings of the lower half of the modes. The modes have Bose–Einstein statistics, and the structure is frozen at every temperature. Anharmonicity, the long free paths of sound waves, any electrons' heat and a film's interfaces are left out.", "known_error": "It usually reads low, and it failed its check on changes. For about 35 chalcogenide glasses and films at room temperature, it gave a median of about 0.75 of the measured value, and 0.6 to 1.15 for eight in ten. Most bulk selenides read about 0.7, as did Ge₂Sb₂Te₅, the best-measured film, while one laboratory's films and two Te-rich glasses mostly read high. It followed the changes among bulk Ge–Ga–Se glasses, but among like tellurides it did worse than assuming none. Other temperatures are unchecked, and many such glasses soften or crystallise below 600 K.", "cautions": ["Some of these results are doubtful; see the notes after them."], "at_300_k_w_per_m_k": 0.172, "along_x_y_and_z_at_300_k_w_per_m_k": [0.175, 0.167, 0.175], "by_temperature_w_per_m_k": {"100 K": 0.161, "150 K": 0.168, "200 K": 0.17, "250 K": 0.171, "300 K": 0.172, "400 K": 0.173, "500 K": 0.173, "600 K": 0.173}, "notes_on_the_results": {"cautions": ["In this cell, some interpolated modes away from Γ are imaginary, and are left out."]}}, "dielectric_response": {"method": "Perturbation theory in r²SCAN+rVV10 by our DFT code, on one shifted k-point, with the ions' part from the harmonic modes at Γ. One soft mode can dominate that part in a cell.", "known_error": "These weren't checked against measurements, and defect levels in a quenched cell's gap can inflate them. In 99 chalcogenide cells the electronic constant was a median 6% above that of a method in VASP, and the static one 9%. In this cell, the program warned that the k-points may be too few for this response.", "electronic_dielectric_constant": 24.1, "static_dielectric_constant": 77.4, "mean_born_charges_e": {"Sb": 3.95, "Te": -0.78}}, "notes_on_the_results": {"remarks": ["3 of the 6 melts showed Bragg peaks at first, and ended amorphous only when cooled again, faster.", "1 of the 6 melts ended with crystallites or stacked layers, and is left out."]}, "run_times": ["r²SCAN+rVV10 relaxation, perturbation theory with a field and Allen–Feldman sums in our DFT code (97 atoms): 3,159 s on 16 vCPUs (AMD EPYC)."]}